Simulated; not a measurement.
{"formula": "Tl2ReBr6", "space_group": "Fm-3m", "property": "orbital make-up of the electronic states", "method": {"name": "r²SCAN+rVV10, with Löwdin's projections of the states", "program": "our DFT code", "known_error": "In our tests on 61 crystals, our DFT code and VASP agreed within 0.05 eV on a centre and 1 point on a share nine times in ten, but another choice of orbitals often changes a share by 10 to 60% of itself, and typically moves a centre by 0.1 eV, or by 0.3 for an early metal's d and 0.7 for a metal's p."}, "notes": ["Our DFT code projects the states on free atoms' orbitals, made orthogonal by Löwdin's method, and our own script averages over energy, so counts and shares are approximate.", "A shell's centre is the mean energy of the middle 80% of its filled states, over all its element's atoms, and its marks are the means around their 10% and 90% points. Its count includes its share of the bonds, so a formally empty shell has one too.", "Energies are from the valence-band top, and states are counted down to −12 eV, or −17 for Tl 6s, Tl 6p and Br 4p. A shell may have gaps between its marks, so its centre is a mean and needn't be a level. Weight in a distant band can pull a mark far out, and the centre too.", "The shares of the highest filled and the lowest empty state are means over any states that are degenerate with them. Those within 0.3 eV can differ, since a flatter band nearby can outweigh that state.", "The rest of the states lies in shells that aren't named, such as most elements' outer s, or in no orbital, as between the atoms. Most metals' empty p shells aren't projected on, so their neighbours' counts and shares take in part of that weight.", "These states are calculated without spin–orbit coupling, which would split Br 4p, Re 5d and Tl 6p.", "The remaining notes are on the crystal's structure and ground state.", "Without a U, the gap in r²SCAN+rVV10 of a compound with moments on an open d shell can be several times too narrow.", "The magnetic orders were compared without spin–orbit coupling, which is strong on Re, and can change which is lowest.", "r²SCAN+rVV10 can choose the wrong magnetic order, or give one to a crystal that really has none."], "caution": "The crystal's structure or ground state is in some doubt; see the notes after the results.", "values": {"filled_shells": {"Tl 6s": {"electrons_per_atom": 2.0, "centre_eV": -4.05, "lower_mark_eV": -5.2, "upper_mark_eV": -1.6}, "Tl 6p": {"electrons_per_atom": 0.8, "centre_eV": null, "lower_mark_eV": null, "upper_mark_eV": -1.0}, "Re 5d": {"electrons_per_atom": 5.2, "centre_eV": -2.86, "lower_mark_eV": -4.6, "upper_mark_eV": -0.2}, "Br 4p": {"electrons_per_atom": 5.3, "centre_eV": -2.41, "lower_mark_eV": -4.6, "upper_mark_eV": -0.9}}, "shares_within_0.3_eV_of_the_valence_band_top_percent": {"Re 5d": 47, "Br 4p": 47, "Tl 6p": 3, "Tl 6s": 2, "the rest": 1}, "shares_within_0.3_eV_of_the_conduction_band_bottom_percent": {"Re 5d": 76, "Br 4p": 16, "Tl 6p": 6, "the rest": 2}, "shares_of_the_highest_filled_state_percent": {"Re 5d": 49, "Br 4p": 48, "Tl 6p": 2, "the rest": 1}, "shares_of_the_lowest_empty_state_percent": {"Re 5d": 79, "Br 4p": 10, "Tl 6p": 8, "the rest": 3}}, "structure": {"cell": {"a": 10.238}, "sites": [["Tl", "8c", 0.25, 0.25, 0.25], ["Re", "4a", 0, 0, 0], ["Br", "24e", 0.2447, 0, 0]], "relaxed_in": "r²SCAN+rVV10", "starting_structure": "a calculated one, made by putting other elements into a structure from the Materials Project or the Crystallography Open Database and relaxing it with the learned potential PET-OMat"}, "ground_state": {"method": "r²SCAN+rVV10", "program": "our DFT code", "energy_above_hull_meV_per_atom": 0, "magnetic_order": "antiferromagnetic"}, "notes_on_the_results": {"notes": ["Part of Tl 6p lies far down, among the s bands, which pull its lower mark down to −14.9 eV, and can pull its centre too, which comes out at −4.99 eV, so neither is given as a value.", "The remaining notes are on the crystal's structure and ground state.", "In its magnetic order, a distortion strains the crystal by up to 0.3%, which is averaged out in the structure that is given."]}, "run_times": {"this_property": ["Our DFT code, r²SCAN+rVV10 single point with density of states (18 atoms, 48 k-points, 384-point k-mesh for the density of states, spin-polarised): 37 s on 16 vCPUs (AMD EPYC)."]}}